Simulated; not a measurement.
{"formula": "Cu2SiSeS2", "space_group": "Imm2", "property": "point defect", "of": {"defect": "interstitial H"}, "method": {"name": "r²SCAN supercell at one k-point, searched from several starting structures in PBEsol, corrected for its size, and set against HSE06's band edges", "program": "VASP 6.6.1, with our DFT code for the band edges and the permittivity, and pydefect 0.10.1 for the correction", "known_error": "Hydrogen's levels were 0.07 eV from measured ones on average in eight semiconductors; formation energies were 0.5 eV off for Schottky and Frenkel pairs, nearly all in halides, and a like calculation of neutral oxygen vacancies was 0.8 eV off."}, "notes": ["Charges from +1 to −1 were calculated, in a supercell of 54 atoms whose images lie 11.1 Å apart. There, at one mean-value k-point, away from Γ, VASP relaxed twelve defect structures with PBEsol, and then, with r²SCAN, the best at each charge that the defect held. A relaxation stops, often at its first step in the second functional, once it is predicted to gain under 4 meV more in the first or 8 meV in the second, and that gain is counted. One that runs out of steps may have up to 50 meV left. The size correction (after Kumagai and Oba) uses a static permittivity of 9.8 to 12.5 by axis.", "H₂ is taken as no richer than at 1000 K and 1 bar, and all else is at 0 K. Steam and hydrogen's other gaseous compounds are counted only as solids at 0 K, so in a crystal that hydrogen reduces easily the true formation energy is higher.", "Only its likeliest places were calculated, so a lower one may have been missed. Only the nearest neighbours are listed, so longer bonds may be left out.", "The remaining notes are on the crystal's structure and ground state.", "r²SCAN puts Cu's and Ag's filled d levels too high, so such a compound's gap is typically 0.6 to 1.1 eV too narrow, and can close."], "caution": "Some of these results are doubtful; see the notes after them.", "structure": {"cell": {"a": 3.745, "b": 11.056, "c": 5.371}, "sites": [["Cu", "4d", 0, 0.3252, 0], ["Si", "2a", 0, 0, 0.0602], ["Se", "2b", 0, 0.5, 0.2856], ["S", "4d", 0, 0.1631, 0.2632]], "relaxed_in": "r²SCAN", "starting_structure": "a calculated one, made by putting other elements into a structure from the Materials Project or the Crystallography Open Database and relaxing it with the learned potential PET-OMat"}, "values": {"host_band_gap_eV": 1.26, "stable_charges": [1, -1], "transition_levels": [{"charges": "+1/-1", "above_valence_band_eV": 0.55, "below_conduction_band_eV": 0.71}], "formation_energy_with_fermi_level_at_valence_band_top_eV": {"+1": 1.27, "-1": 2.38}, "formation_energy_with_fermi_level_in_mid_gap_eV": 1.75, "growth_for_these_energies": {"favours_the_defect": "most", "chemical_potentials_from_elements_at_0_K_eV": {"H": -0.71}, "in_equilibrium_with": ["H₂ gas at 1000 K and 1 bar"]}}, "ground_state": {"method": "r²SCAN", "program": "our DFT code", "energy_above_hull_meV_per_atom": 5, "magnetic_order": "none"}, "notes_on_the_results": {"notes": ["Aligned by the mean electrostatic potential, HSE06's valence-band top lies 0.69 eV below r²SCAN's, and its conduction-band bottom 0.07 eV above r²SCAN's, whose gap is 0.50 eV with the supercell's settings. Unless it is said below, a deep level stays put while those edges move, so its depth changes by that edge's shift.", "The level (+1/−1) takes more than one electron at once (negative U), and there the charge 0 lies 0.49 eV higher by a hydrogen-like estimate.", "At a charge of +1, it has 1 S at 1.41 Å, and one Cu atom has moved 0.8 Å away from it. At a charge of −1, it has 2 Si at 1.64 to 1.68 Å.", "Another form of this crystal is 5 meV per atom lower, so this one may be unstable to a distortion that this supercell can't hold."]}, "run_times": {"this_property": ["Our DFT code, r²SCAN single point (6 atoms, 72 k-points): 6 s on 4 vCPUs (Intel Xeon 6975P-C).", "Our DFT code, HSE06 single point with band energies (6 atoms, 135 k-points, bands at 1 k-point): 36 s on 16 vCPUs (AMD EPYC).", "Our DFT code, r²SCAN single point with band energies (6 atoms, 243 k-points, bands at 4 k-points): 10 s on 4 vCPUs (AMD EPYC).", "Our DFT code, r²SCAN DFPT Γ-point phonons, permittivity and Born charges with their ground state (6 atoms, 320 k-points, further k-points of its own for the field's response): 2.4 min on 4 vCPUs (Intel Xeon 6975P-C).", "pydefect, finite-size charge corrections, 12 runs: 2 to 3 s each on 4 vCPUs (AMD EPYC), summing to 29 s.", "Its runs, timed or not, include those on the perfect crystal, and any on an element, but not those behind its hull of competing phases."]}}